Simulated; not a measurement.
{"formula": "LaAlSi2", "space_group": "P-3m1", "property": "phonon spectrum", "method": {"name": "harmonic phonons by finite displacements in r²SCAN", "program": "The DFT code for the forces and phonopy 4.13 for the interpolation, with our own scripts for the force constants and sums", "known_error": "In our tests on crystals that r²SCAN makes metals without moments, the entropy at 298 K was typically 2% from the measured one and at worst 13% too low (13 crystals), the highest optical frequency at Γ, without any longitudinal shift, typically 4% and at worst 14% (14), and the zone's boundary wasn't tested."}, "notes": ["The force constants are from frozen waves at 8 distinct wavevectors, on a superlattice that is at least 16 Å across.", "The electrons are smeared by 0.15 eV, which weakens any anomaly that comes from the Fermi surface.", "The sums over the modes are given whether or not the crystal survives to each temperature, and leave out anharmonicity, thermal expansion and the electrons' part.", "The k-points can move a metal's low modes far: in our tests a denser mesh raised one by half in one metal, and made a large imaginary one real in another.", "An instability that the Fermi surface causes between the calculated wavevectors could be missed, as could a weak one to a uniform strain.", "The Debye temperature is that of a Debye spectrum with the same mean frequency, and can lie far from the usual one, which rests on the sound waves.", "The dispersion's lines are in the reciprocal axes of the conventional cell, and run from Γ up to the wave that doubles the primitive cell. A point with * is interpolated, which is least sure for the lowest branches, and can make a real mode imaginary."], "values": {"has_imaginary_modes": false, "highest_frequency_cm-1": 379, "optical_frequencies_at_gamma_cm-1": [82, 82, 118, 118, 121, 151, 151, 152, 169, 169, 183, 242, 244, 330, 330, 331, 343, 372, 372, 378, 378], "frequencies_at_zone_boundary_cm-1": {"A": [42, 42, 61, 61, 67, 88, 128, 128, 145, 145, 156, 170, 170, 184, 240, 247, 329, 329, 330, 348, 372, 372, 378, 378], "L": [94, 103, 103, 113, 116, 117, 136, 164, 167, 175, 192, 209, 222, 246, 262, 267, 315, 327, 335, 355, 356, 360, 362, 368], "M": [97, 99, 105, 110, 115, 120, 137, 164, 165, 174, 194, 210, 221, 246, 259, 268, 316, 322, 337, 354, 356, 360, 362, 368]}, "dispersion_cm-1": {"(ζ, 0, 0)": {"ζ = 0": [0, 0, 0, 82, 82, 118, 118, 121, 151, 151, 152, 169, 169, 183, 242, 244, 330, 330, 331, 343, 372, 372, 378, 378], "ζ = 1/8*": [32, 40, 62, 87, 87, 109, 119, 141, 150, 154, 164, 168, 172, 185, 240, 243, 328, 339, 339, 342, 369, 375, 376, 379], "ζ = 1/4": [63, 75, 94, 94, 100, 110, 128, 151, 158, 167, 175, 187, 198, 205, 239, 240, 320, 334, 351, 353, 363, 372, 372, 379], "ζ = 3/8*": [88, 98, 98, 105, 112, 116, 136, 159, 162, 174, 193, 202, 229, 234, 236, 254, 314, 338, 340, 354, 358, 360, 369, 373], "ζ = 1/2": [97, 99, 105, 110, 115, 120, 137, 164, 165, 174, 194, 210, 221, 246, 259, 268, 316, 322, 337, 354, 356, 360, 362, 368]}, "(ζ, ζ, 0)": {"ζ = 0": [0, 0, 0, 82, 82, 118, 118, 121, 151, 151, 152, 169, 169, 183, 242, 244, 330, 330, 331, 343, 372, 372, 378, 378], "ζ = 1/6*": [64, 84, 98, 100, 105, 111, 136, 150, 159, 176, 181, 193, 210, 215, 236, 240, 317, 333, 348, 355, 360, 369, 372, 378], "ζ = 1/4": [92, 102, 104, 113, 114, 116, 150, 156, 165, 188, 196, 206, 224, 237, 251, 266, 310, 323, 329, 352, 356, 359, 367, 377], "ζ = 1/3*": [107, 107, 111, 111, 113, 116, 142, 166, 177, 177, 205, 215, 215, 249, 249, 297, 297, 314, 314, 353, 353, 356, 367, 377], "ζ = 1/2": [97, 99, 105, 110, 115, 120, 137, 164, 165, 174, 194, 210, 221, 246, 259, 268, 316, 322, 337, 354, 356, 360, 362, 368]}, "(0, 0, ζ)": {"ζ = 0": [0, 0, 0, 82, 82, 118, 118, 121, 151, 151, 152, 169, 169, 183, 242, 244, 330, 330, 331, 343, 372, 372, 378, 378], "ζ = 1/8*": [13, 13, 20, 80, 80, 117, 119, 119, 150, 150, 153, 169, 169, 183, 242, 245, 330, 330, 331, 344, 372, 372, 378, 378], "ζ = 1/4*": [25, 25, 39, 74, 74, 108, 122, 122, 148, 148, 155, 169, 169, 184, 241, 246, 330, 330, 331, 346, 372, 372, 378, 378], "ζ = 3/8*": [36, 36, 57, 66, 66, 96, 126, 126, 146, 146, 156, 169, 169, 184, 241, 247, 329, 329, 330, 347, 372, 372, 378, 378], "ζ = 1/2": [42, 42, 61, 61, 67, 88, 128, 128, 145, 145, 156, 170, 170, 184, 240, 247, 329, 329, 330, 348, 372, 372, 378, 378]}}, "density_of_states": {"bin_width_cm-1": 20, "percent_of_modes": [0, 0, 1, 2, 7, 14, 3, 7, 7, 7, 4, 6, 6, 1, 0, 4, 7, 10, 13]}, "mean_frequency_cm-1": 222, "mean_frequency_by_element_cm-1": {"La": 109, "Al": 253, "Si": 264}, "debye_temperature_of_the_mean_frequency_K": 426, "widest_gap_cm-1": 0, "zero_point_energy_meV_per_atom": 41.3, "vibrational_free_energy_meV_per_atom": {"50 K": 41, "100 K": 38, "200 K": 24, "298 K": 0, "600 K": -115, "1000 K": -326}, "vibrational_entropy_J_per_K_mol_atoms": {"50 K": 2.1, "100 K": 7.9, "200 K": 19.3, "298 K": 27.7, "600 K": 44.1, "1000 K": 56.7}, "isochoric_heat_capacity_J_per_K_mol_atoms": {"50 K": 4.9, "100 K": 12.4, "200 K": 19.8, "298 K": 22.3, "600 K": 24.2, "1000 K": 24.7}, "isochoric_specific_heat_at_298_K_J_per_g_K": 0.402, "mean_on_site_force_constant_N_per_m": {"La": 106, "Al": 115, "Si": 128}, "rms_displacement_along_one_axis_at_298_K_Å": {"La": 0.079, "Al": 0.088, "Si": 0.086}, "rms_displacement_along_one_axis_at_0_K_Å": {"La": 0.035, "Al": 0.054, "Si": 0.052}, "rms_displacement_by_axis_at_298_K_Å": {"La": {"c": 0.074, "perpendicular to c": 0.08}, "Al": {"c": 0.089, "perpendicular to c": 0.088}, "Si": {"c": 0.087, "perpendicular to c": 0.085}}}, "structure": {"cell": {"a": 4.173, "c": 11.535}, "sites": [["La", "2c", 0, 0, 0.1833], ["Al", "2d", "1/3", "2/3", 0.4196], ["Si", "2d", "1/3", "2/3", 0.0052], ["Si", "2d", "1/3", "2/3", 0.641]], "relaxed_in": "r²SCAN", "starting_structure": "a measured one from the Crystallography Open Database"}, "ground_state": {"method": "r²SCAN", "program": "dft", "energy_above_hull_meV_per_atom": 0, "magnetic_order": "none"}, "notes_on_the_results": {"notes": ["The zone's boundary is listed only where a wave doubles the cell. The softest mode there has 75% of its kinetic energy on La and 22% on Si, and moves the atoms mostly perpendicular to c.", "The spectrum has no gap wider than 6 cm⁻¹."]}, "run_times": {"this_property": ["r²SCAN single point (8 atoms, 576 k-points): 18 s on 4 vCPUs (AMD EPYC).", "r²SCAN single point, 58 runs: from 18 s (8 atoms, 576 k-points) to 93 s (32 atoms, 144 k-points) on 16 vCPUs (AMD EPYC), summing to 55 min.", "phonopy, phonon spectrum and thermal properties from given force constants (8 atoms): 2 s on 4 vCPUs (AMD EPYC).", "phonopy, phonon density of states from given force constants (8 atoms): 2 s on 4 vCPUs (AMD EPYC).", "phonopy, phonon dispersion from given force constants (8 atoms): 1 s on 4 vCPUs (AMD EPYC).", "Together these used 15 vCPU-hours."]}}